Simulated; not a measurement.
{"formula": "AuAsTe", "space_group": "Ima2", "property": "Bader charges", "method": {"name": "r²SCAN+rVV10, with Bader's analysis of the density", "program": "our DFT code", "known_error": "In our tests on over 100 crystals, our DFT code's and VASP's mean charges of an element differed by 0.01 e in the median, and by about 0.3 e at most, in perchlorates, where our DFT code's match a calculation with all the electrons."}, "notes": ["A Bader charge is not an oxidation state: in a salt it's usually smaller, and in an alloy it also counts how the atoms share the space.", "Our own script averages the atoms' charges, and gives any maximum of the density on a bond between two like atoms of a non-metal or metalloid to those atoms.", "Electrons between the atoms, as in an electride, count as an atom's unless the density has a maximum there.", "The values leave out spin–orbit coupling."], "values": {"mean_charges_e": {"Au": -0.22, "As": 0.11, "Te": 0.11}, "mean_basin_volumes_Å3": {"Au": 22.7, "As": 23.4, "Te": 30.7}}, "structure": {"cell": {"a": 3.938, "b": 12.582, "c": 6.196}, "sites": [["Au", "4b", 0.25, 0.2296, 0], ["As", "4b", 0.25, 0.6011, 0.4528], ["Te", "4b", 0.25, 0.6223, 0.0325]], "relaxed_in": "r²SCAN+rVV10", "starting_structure": "a calculated one from the Alexandria database"}, "ground_state": {"method": "r²SCAN+rVV10", "program": "our DFT code", "energy_above_hull_meV_per_atom": 74, "magnetic_order": "none"}, "notes_on_the_results": {"notes": ["The remaining notes are on the crystal's structure and ground state.", "The crystal's relaxation began in space group C2 with 6 atoms in the primitive cell, and ended within 0.03 Å of the higher symmetry of space group Ima2."]}, "run_times": {"this_property": ["Our DFT code, r²SCAN+rVV10 single point with Bader charges (6 atoms, 648 k-points): 10 s on 16 vCPUs (AMD EPYC)."]}}